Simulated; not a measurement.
{"formula": "MgHfO3", "space_group": "R3c", "property": "barrier to an ion's migration", "of": {"ion": "Mg", "charge": 2, "mechanism": "interstitial", "path": "the easiest"}, "method": {"name": "HSE06 in a supercell, on paths from nudged elastic bands in the learned potential PET-MAD", "program": "The DFT code, with UPET 0.3.1 and ASE 3.30 for the paths", "known_error": "In our tests on 21 barriers of charged defects in insulators, nearly all of them vacancies, HSE06 missed the measured one by 0.16 eV on average and was too low in 17, where r²SCAN missed by 0.13 eV."}, "notes": ["The barrier is the least energy, above the lowest form of one isolated interstitial, at which the hops that were found join into an endless path. The energy to make the interstitial, its binding to other defects, and zero-point motion are left out.", "The supercell has 80 atoms and repeats every 10.5 Å, with the crystal's lattice held. The interstitial is made by adding Mg²⁺, against a uniform background charge, so no polaron goes with it. The lattice is r²SCAN's, and HSE06's own could give another barrier. The potential has no notion of charge, so its own energies may be those of another charge.", "The potential's own figures, the hops' lengths and the size corrections come from structures that the learned potential PET-MAD relaxed and DFT didn't. The potential was trained on r²SCAN, and has no notion of charge.", "Each energy has its own size correction, for the strain between the defect and its periodic copies, which the potential finds in a cell of 320 atoms.", "HSE06 samples the supercell's whole zone with one special k-point.", "The search follows a limited number of forms and hops, and can miss a lower path.", "Fixed settings of the search for hops, unless a run says otherwise: BFGS relaxes the defect's forms to 0.015 eV/Å or for 150 steps, whichever comes first. Each hop is first relaxed halfway along, in up to 5 of the roomiest ways past the atoms in between. Only hops that may bear on a barrier, and a few more, get a band, by one of those ways. Another way gets one only if its middle lies below that band's top, so a lower way can be missed. A band starts with 5 to 9 images between its ends, and has springs of 1 eV/Å² and the improved tangent. FIRE moves it to 0.3 eV/Å or for 25 steps, and then, with its top image climbing and looser limits for the others, to 0.04 eV/Å or for 80 steps. A band that passes a resting place is split there. A top image that hasn't settled is then moved on its own, by BFGS. A hop is given up if its ends relax to other places, if over 0.12 eV/Å is left on its top image, or if an atom jumps over 2.2 Å between images. In a larger cell BFGS relaxes each form and saddle to 0.01 eV/Å or for 110 steps, with a saddle kept from moving along its unstable mode, or along its band if none is found. It counts as lost there if its fastest atom's distance to one of its 4 nearest neighbours changes by over 0.3 Å. Any band still running 120 minutes into the search is stopped, and so is any relaxation at 180 minutes.", "Fixed settings of the denser bands in PET-MAD: up to 12 hops that still have no saddle, and may decide the easiest path or the barrier that was asked for, get such bands from two starts, and keep the lower. Those have 7 to 35 images between their ends, whatever number the run has set, and springs of 5 eV/Å². FIRE moves them whole for up to 250 steps, and only then do their top images climb, by BFGS. They are given up 220 minutes into the search, and in this potential the search's other two limits on time are 180 minutes longer than usual.", "Fixed settings of DFT's correction of a hop: it takes up to 10 quasi-Newton steps, which start from the potential's force constants and move no atom over 0.2 Å. They end once the next is predicted to change the energy by under 0.02 eV, or 0.06 after the last that is allowed, and that change is added. A saddle whose first forces reach 0.15 eV/Å (rms) is also tested by a step off it, if any step is left. HSE06 takes its own such steps after the semilocal functional's, from that one's geometry and force constants wherever it has settled the cell.", "The values leave out spin–orbit coupling.", "The remaining notes are on the crystal's structure and ground state.", "The gap in r²SCAN is typically 20 to 30% too narrow, by our tests."], "caution": "Some of these results are doubtful; see the notes after them.", "values": {"barrier_eV": 1.99, "path_crosses_the_crystal": "in all three directions", "hops_calculated_in_DFT": [{"between": "two like interstitial sites", "atoms_move_by_Å": [3.07, 1.93], "saddle_above_the_lowest_form_eV": 1.99}], "neighbours_of_the_ion_that_moves_farthest": {"at_the_limiting_saddle": "3 O at 1.82 to 2.05 Å, 2 more O at 2.28 to 2.57 Å and 4 Hf at 2.65 to 2.98 Å", "nearest_other_atom_there": "Mg at 2.64 Å", "nearest_O_there_had_they_not_moved": "1.39 to 2.22 Å"}, "size_correction_in_the_barrier_eV": -0.01, "by_the_learned_potential_alone": {"barrier_eV": 1.96, "energies_along_the_limiting_hop_without_size_correction_eV": [0.0, 0.45, 0.69, 1.2, 1.75, 1.97, 1.6, 0.68, 0.0], "limiting_hop_bows_by_Å": 0.2}}, "structure": {"cell": {"a": 5.262, "c": 14.206}, "sites": [["Mg", "6a", 0, 0, 0], ["Hf", "6a", 0, 0, 0.2106], ["O", "18b", 0.0345, 0.3618, 0.2739]], "relaxed_in": "r²SCAN", "starting_structure": "a calculated one, made by putting other elements into a structure from the Materials Project or the Crystallography Open Database and relaxing it with the learned potential PET-OMat"}, "ground_state": {"method": "r²SCAN", "program": "dft", "energy_above_hull_meV_per_atom": 32, "magnetic_order": "none"}, "notes_on_the_results": {"notes": ["As the potential relaxes it, without DFT, the interstitial is at (0.33, 0.67, 0.53), with 6 O at 2.03 to 2.07 Å, 1 Hf at 2.56 Å and 1 Mg at 2.36 Å.", "For comparison, r²SCAN by the DFT code puts the limiting saddle 2.02 eV above the same form of the interstitial, with the same correction for the cell's size, where HSE06 has 1.99.", "On the interstitial and the saddle as r²SCAN had relaxed them, HSE06 found forces of 0.05 and 0.05 eV/Å (rms), for which the change from relaxing, under 0.02 eV, was only estimated.", "Of 5 candidate hops, the potential has a finished band for 2. The search dropped 1 of the 5 beforehand, for lying over about 5 eV halfway or for sliding to another resting place. Those with no finished band include one in which 2 atoms move, by 3.07 and 3.07 Å, whose roughly relaxed middle lies at 3.18 eV.", "In the supercell the potential has 1.97 eV for the saddle that limits its own easiest path, and on the same structures, with no atom moved, a second potential, PET-OMat, has 2.01 eV."]}, "run_times": {"this_property": ["HSE06 single point, 3 runs: from 8 s (10 atoms, 3×3×3 k-mesh) to 51 s (81 atoms, 1 k-point, charged cell) on 16 vCPUs, summing to 1.8 min.", "r²SCAN single point, 5 runs: from 5 s (10 atoms, 3×3×3 k-mesh) to 30 s (81 atoms, 1 k-point, charged cell) on 4 vCPUs, summing to 1.7 min.", "The learned potential PET-MAD, relaxations and nudged elastic bands for an interstitial's hops, then single points of the smaller cell in PET-OMat (81 atoms, at least 2 paths, minima and saddles relaxed again with 321 atoms): 20 min on 16 vCPUs (AMD EPYC).", "The learned potential PET-MAD, finite-difference Hessian to precondition DFT's steps, 2 runs (81 atoms): 1.7 min each on 4 vCPUs (AMD EPYC).", "Together these used 6.1 vCPU-hours."]}}